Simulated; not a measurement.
{"formula": "MgH2F6", "space_group": "C2/c", "property": "Bader charges", "method": {"name": "r²SCAN, with Bader's analysis of the density", "program": "our DFT code", "known_error": "In our tests on over 100 crystals, our DFT code's and VASP's mean charges of an element differed by 0.01 e in the median, and by about 0.3 e at most, in perchlorates, where our DFT code's match a calculation with all the electrons."}, "notes": ["Sites are numbered by element in the order of the structure's list, and are given only where an element's atoms differ by 0.05 e or more.", "A Bader charge is not an oxidation state: in a salt it's usually smaller, and in an alloy it also counts how the atoms share the space.", "Our own script averages the atoms' charges, and gives any maximum of the density on a bond between two like atoms of a non-metal or metalloid to those atoms.", "The remaining notes are on the crystal's structure and ground state.", "The gap of a halide in r²SCAN is typically 25 to 35% too narrow, by our tests."], "structure": {"cell": {"a": 8.209, "b": 8.605, "c": 5.611, "beta": 107.14}, "sites": [["Mg", "4e", 0, 0.0816, 0.25], ["H", "8f", 0.2389, 0.1864, 0.718], ["F", "8f", 0.0729, 0.4563, 0.5581], ["F", "8f", 0.1212, 0.0839, 0.616], ["F", "8f", 0.1727, 0.2304, 0.2064]], "relaxed_in": "r²SCAN", "starting_structure": "a calculated one from the Alexandria database"}, "values": {"mean_charges_e": {"Mg": 1.81, "H": 0.76, "F": -0.55}, "charges_of_unlike_sites_e": {"F1": -0.01, "F2": -0.85, "F3": -0.8}, "mean_basin_volumes_Å3": {"Mg": 4.6, "H": 0.8, "F": 14.6}}, "ground_state": {"method": "r²SCAN", "program": "our DFT code", "energy_above_hull_meV_per_atom": 16, "magnetic_order": "none"}, "run_times": {"this_property": ["Our DFT code, r²SCAN single point with Bader charges (18 atoms, 245 k-points): 12 s on 16 vCPUs (Intel Xeon)."]}}